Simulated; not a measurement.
{"film": "amorphous In–Ga–Zn oxide (In:Ga:Zn = 3:1:1)", "defect": "one H in an oxygen vacancy", "method": "Plane-wave PAW DFT in VASP 6.6.1, with the potentials In_d, Ga_d_GW, Zn, O and H, at 450 eV, in a periodic amorphous cell of about 72 metal atoms, made self-consistent at the one k-point (¼, ¼, ¼). Each run begins with a rough one in PBEsol, which in a charged cell gives a BRMIX warning, as it starts from neutral atoms. Every run is a single point at a structure that r²SCAN relaxed in our DFT code, in a cell that a learned potential had quenched. A defect's structure is a minimum from a search about one site. It needn't be the lowest there, nor its charge the stable one. The cell has one defect for about 100 O, and a uniform background cancels any charge. Its O are matched to the perfect film's by the least movement, which also names any vacant site, and a distance from the defect is from the nearest of that site and its H. r²SCAN and LAK are meta-GGAs, and HSE06 is a screened hybrid. A quadrupole coupling, as NMR sees it, is C_Q = eQV_zz/h, where V_zz is the largest principal value in size of the electric field gradient at the nucleus, with the atoms at rest and no spin. η is that tensor's asymmetry, from 0 to 1, and near 1 the sign of C_Q means little. Q is 2.85783 for ²H, −25.58 for ¹⁷O, 772 for ¹¹⁵In, 107 for ⁷¹Ga and 122 for ⁶⁷Zn, in mb (Pyykkö, Mol. Phys. 116, 1328, 2018), the last good to 8%. The cores are frozen, so their polarisation is left out. The atoms described are any H, any hydroxyl's O, the nearest metal to any H on metal and, where electrons are trapped, the nearby metal or pair of metals whose spheres gain most s electrons in r²SCAN. Beside an H, those must also match the metals that hold the electrons in our DFT code. If that leaves no O or no metal, the most changed one is added, which is that within 4 Å whose 1s level the defect moves most, up or down. In, Ga and Zn count as bonded to O within 2.65, 2.35 and 2.5 Å, and to H within 2.45, 2.2 and 2.25, and H to O within 1.3.", "film's_making": "The film is modelled by 8 cubic, periodic and stoichiometric cells of 168 atoms, with no surface and no hydrogen of their own. A learned potential cooled each from a melt, at 10 K/ps from 1,900 to 700 K, at no pressure. r²SCAN relaxed the cells to zero pressure, though a cube keeps a shear stress of about 1 GPa, and aged them: it put a vacancy (neutral, and +2) or a proton at each O, or a hydride beside each metal atom, relaxed, undid that and relaxed again, and kept any form that was over 0.04 eV lower with no O–O or metal–metal bond. A wider search can still find lower ones. A sputtered or ALD film isn't made so, and its structure may differ.", "known_errors": "Against PySCF's r²SCAN with all electrons in 11 small molecules, the gradients at In, Ga and Zn were on average 10 to 12% too small with the usual potentials, and 2 to 4% with semicore ones, which free the next s and p shells. With either they were about 4% too small at O, and 3% too large at H. In four cells of amorphous InGaZnO₄, semicore potentials raised In's by 10%, Ga's by 9% and Zn's by 4%. No value here is corrected for that. In five defects' cells with the usual potentials, a cutoff of 600 eV or four k-points moved an element's in r²SCAN by under 1% on average. No larger cell was tried, and no second code has repeated a film.", "lab_check": "Against seven measured couplings of Zn, Ga and O in crystalline oxides and hydroxides, r²SCAN's median miss was 20%, which misses our bar of 15%, LAK's 20% and HSE06's 18%. r²SCAN's were 20 to 26% too small at three Ga, 43% at the one Zn, and up to 17% too large at three O. With semicore potentials, which we tried afterwards, its median miss was 18%. We found none at In or H, or in a film.", "series": "Quadrupole couplings: single H atoms in oxygen vacancies in amorphous In–Ga–Zn oxide (In:Ga:Zn = 3:1:1)", "cell": {"name": "cell 5, site 126", "atoms_with_no_defect": "In42 Ga14 Zn14 O98", "side_Å": 13.07, "film's_density_g/cm³": 6.27}, "charge": "−1", "hydrogen_is": "H on metal", "metals_about_the_vacant_site_in_the_perfect_film": "In3", "atoms_within_4_Å_of_the_defect_or_described_below,_by_their_numbers_in_this_cell,_xyz_in_Å": "the vacant site: 1.59 -0.93 3.04; H 167: 0.00 0.00 0.00; Ga 44: 2.89 -0.89 4.08; In 30: 0.17 -1.18 4.01; In 0: -0.41 1.55 -0.91; O 133: 1.77 -1.04 1.13; In 36: -0.72 -1.76 -0.54; In 37: 1.42 0.90 1.69; O 150: -2.32 -0.87 0.45; O 113: 3.96 -0.01 2.87; O 129: -1.44 0.11 -2.14; O 134: -0.76 1.05 2.25; O 118: 1.77 1.02 -1.68; O 112: 3.51 -2.67 3.95; O 144: 1.05 2.62 0.31; O 128: 0.91 -2.19 -1.79; Ga 51: -2.21 -0.05 2.08; Zn 63: 2.36 -0.87 -1.73; O 140: 0.29 -3.37 4.35; In 38: 2.03 -3.95 3.35; O 94: 1.46 2.17 3.33; In 26: 3.91 -0.93 0.91; O 89: 3.19 -0.13 5.73; O 138: -2.14 2.62 -0.05; O 110: -0.11 -0.53 5.97; O 76: -1.86 -1.25 3.40; O 131: -0.04 -3.57 0.27; O 116: 3.43 1.35 0.84; Ga 55: 2.83 2.24 -0.66; O 161: 2.52 -4.07 1.37; Ga 50: 1.81 -3.26 -0.24; In 22: -3.46 -0.54 -1.32; O 73: -2.52 -2.54 -1.51; O 159: -0.35 3.31 -2.07", "about_this_form": ["A wider search in r²SCAN has since found a lower form at this site and charge.", "In r²SCAN this form's highest filled level lies over the conduction edge or within 0.3 eV of it, so in a larger cell the band may take its electrons.", "Its H is bonded as at charge +1, and metals nearby trap the two further electrons. Except in Ga-rich films with no In, such forms nearly always lie over their site's form at +1 in HSE06, even with the Fermi level at the conduction edge."], "nuclei": [{"nucleus": "²H of atom 167", "is": "an H on metal", "neighbours_(and_how_many_O_each_metal_has)": "In at 1.84 Å (5 O), In at 1.97 Å (5 O), In at 2.38 Å (5 O); nearest O at 2.35 and 2.51 Å", "C_Q_MHz": {"r²SCAN": 0.045, "LAK": 0.047, "HSE06": 0.047}, "η": {"r²SCAN": 0.75, "LAK": 0.75, "HSE06": 0.72}}, {"nucleus": "¹⁷O of atom 110", "is": "the most changed O within 4 Å", "neighbours_(and_how_many_O_each_metal_has)": "Zn at 1.90 Å (4 O), In at 2.09 Å (3 O), In at 2.19 Å (6 O)", "from_the_defect_Å": 3.41, "in_the_perfect_film": "Zn at 1.92 Å (4 O), In at 2.03 Å (5 O), In at 2.22 Å (6 O)", "moved_from_there_Å": 0.06, "in_the_perfect_film_in_r²SCAN": {"C_Q_MHz": 5.45, "η": 0.32}, "C_Q_MHz": {"r²SCAN": 5.08, "LAK": 4.68, "HSE06": 5.3}, "η": {"r²SCAN": 0.66, "LAK": 0.74, "HSE06": 0.65}}, {"nucleus": "¹¹⁵In of atom 0", "is": "the nearest metal to an H on metal", "neighbours": "O at 2.11, 2.15, 2.18, 2.21 and 2.36 Å; H at 1.84 Å; nearest metal Ga at 3.14 Å", "from_the_defect_Å": 1.84, "in_the_perfect_film": "O at 2.15, 2.15, 2.16, 2.18, 2.24 and 2.27 Å; nearest metal Ga at 3.17 Å", "moved_from_there_Å": 0.09, "in_the_perfect_film_in_r²SCAN": {"C_Q_MHz": 203, "η": 0.38}, "C_Q_MHz": {"r²SCAN": 263, "LAK": 262, "HSE06": 274}, "η": {"r²SCAN": 0.82, "LAK": 0.84, "HSE06": 0.83}}, {"nucleus": "¹¹⁵In of atom 30", "is": "a metal with a share of the trapped electrons", "neighbours": "O at 2.09, 2.12 and 2.22 Å; nearest metal Ga at 2.74 Å", "from_the_defect_Å": 1.74, "in_the_perfect_film": "O at 2.03, 2.04, 2.06, 2.19 and 2.48 Å; nearest metal Ga at 3.03 Å", "moved_from_there_Å": 0.41, "s_electrons_gained_in_r²SCAN": 0.15, "in_the_perfect_film_in_r²SCAN": {"C_Q_MHz": 272, "η": 0.38}, "C_Q_MHz": {"r²SCAN": 294, "LAK": 299, "HSE06": 313}, "η": {"r²SCAN": 0.93, "LAK": 1.0, "HSE06": 0.98}}, {"nucleus": "⁷¹Ga of atom 44", "is": "a metal with a share of the trapped electrons", "neighbours": "O at 1.84, 1.84 and 1.89 Å; nearest metal In at 2.74 Å", "from_the_defect_Å": 1.67, "in_the_perfect_film": "O at 1.81, 1.84, 1.86 and 1.89 Å; nearest metal In at 3.24 Å", "moved_from_there_Å": 0.28, "s_electrons_gained_in_r²SCAN": 0.06, "in_the_perfect_film_in_r²SCAN": {"C_Q_MHz": 14.0, "η": 0.95}, "C_Q_MHz": {"r²SCAN": 10.2, "LAK": 9.6, "HSE06": 10.5}, "η": {"r²SCAN": 0.58, "LAK": 0.52, "HSE06": 0.55}}], "other_atoms_within_4_Å": {"columns": "the atom (and its neighbours), its distance from the defect in Å, C_Q in MHz in the perfect film in r²SCAN, the same here in r²SCAN, LAK and HSE06, and η here in r²SCAN", "rows": ["O 133 (In2, was In3) 1.92 4.72 4.72 4.45 4.98 0.77", "In 36 (5 O and 1 H, was 6 O) 1.97 244 -265 -262 -281 0.82", "In 37 (5 O and 1 H, was 6 O) 2.28 -203 -318 -318 -339 0.53", "O 150 (In2Ga) 2.51 4.46 4.51 4.20 4.70 0.33", "O 113 (InGa2) 2.55 5.61 4.93 4.68 5.12 0.79", "O 129 (In3Ga) 2.58 3.59 3.80 3.56 3.98 0.79", "O 134 (In2Ga, was In3Ga) 2.59 3.31 4.80 4.49 5.03 0.32", "O 118 (InGaZn2) 2.64 2.51 2.66 2.62 2.63 0.30", "O 112 (In2Ga) 2.75 4.96 5.04 4.62 5.29 0.08", "O 144 (In3Ga) 2.84 2.74 -3.07 -2.84 -3.28 0.86", "O 128 (InGaZn2) 2.98 -2.07 -2.38 -2.28 -2.44 0.70", "Ga 51 (4 O) 3.03 -16.7 -15.2 -15.1 -15.7 0.93", "Zn 63 (4 O) 3.06 16.9 17.1 17.5 17.4 0.55", "O 140 (In2Ga) 3.06 5.27 4.94 4.47 5.23 0.72", "In 38 (4 O) 3.07 228 261 255 274 0.43", "O 94 (In2Ga) 3.11 5.33 5.00 4.54 5.31 0.60", "In 26 (6 O, was 5 O) 3.15 -201 298 294 316 0.23", "O 89 (In2Ga) 3.23 5.85 5.96 5.58 6.15 0.21", "O 138 (In2Ga2) 3.38 -3.00 -3.13 -2.95 -3.29 0.99", "O 76 (InGaZn) 3.49 5.11 5.20 4.75 5.48 0.52", "O 131 (In2Ga) 3.58 5.59 5.72 5.30 5.97 0.70", "O 116 (In2Ga2) 3.66 -1.74 -3.14 -2.99 -3.23 0.34", "Ga 55 (5 O) 3.67 -6.7 -6.6 6.7 7.0 0.99", "O 161 (In2Ga) 3.68 4.94 4.92 4.57 5.15 0.51", "Ga 50 (5 O) 3.74 -12.5 -17.4 -17.4 -18.0 0.94", "In 22 (6 O) 3.74 -265 -213 -213 -225 0.72", "O 73 (In3Zn) 3.88 -2.13 -2.09 -1.96 -2.15 0.28", "O 159 (In3Ga) 3.92 1.81 1.83 1.71 1.92 0.65"]}, "run_times": ["r²SCAN ground state, with core levels and field gradients, in VASP, 2 runs (168 atoms): 641 to 1,169 s each on 16 vCPUs (AMD EPYC).", "LAK ground state, with core levels and field gradients, in VASP (168 atoms): 944 s on 16 vCPUs (AMD EPYC).", "HSE06 ground state, with core levels and field gradients, in VASP (168 atoms): 2,765 s on 16 vCPUs (Intel Xeon)."]}